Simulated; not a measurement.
{"formula": "ScCuGe", "space_group": "P6_3mc", "property": "relaxed structure and formation energy", "method": {"name": "r²SCAN", "program": "dft", "known_error": "On alloys and other crystals with few anions or none in our tests, it missed measured formation enthalpies by 0.05 eV per atom and volumes by 1.5% on average. Its competing phases and elements may have used any of our builds. Put on one zero, their energies agreed within 0.13 meV per atom in nine of ten, but about one magnetic run in fifty ended in another state."}, "notes": ["A learned potential took the relaxation's first steps, and DFT finished it. No distortion of lower symmetry was looked for, except any that an order of spins or orbitals brings, so the crystal may be unstable against one.", "The hull is built from a list of measured and predicted phases of these elements, in the same method. Most of those were relaxed by a learned potential and then loosely by DFT, which in a few left the potential's cell as it was.", "In our tests the cohesive energies of 22 transition metals missed by 0.4 eV per atom on average, and a compound carries its elements' errors in proportion.", "The states at the Fermi level are averaged over about 0.1 eV.", "The formation energy is relative to hcp Sc (ferromagnetic in r²SCAN, unlike the real metal; the moments lower that metal by about 40 meV per Sc atom), fcc Cu and diamond Ge."], "structure": {"cell": {"a": 4.134, "c": 6.603}, "sites": [["Sc", "2a", 0, 0, 0], ["Cu", "2b", "1/3", "2/3", 0.1903], ["Ge", "2b", "1/3", "2/3", 0.7824]], "relaxed_in": "r²SCAN", "before_relaxation": {"source": "a calculated one from the Alexandria database", "space_group": "P6_3mc", "cell": {"a": 4.173, "c": 6.606}, "sites": [["Sc", "2a", 0, 0, 0], ["Cu", "2b", "1/3", "2/3", 0.1942], ["Ge", "2b", "1/3", "2/3", 0.7821]]}}, "values": {"formation_energy_eV_per_atom": -0.708, "energy_above_hull_meV_per_atom": 0, "cohesive_energy_eV_per_atom": 4.64, "band_gap_eV": 0.0, "states_at_fermi_level_per_eV_per_atom": 0.12, "unenhanced_sommerfeld_coefficient_mJ_per_K2_per_mol_of_atoms": 0.28, "density_g_per_cm3": 6.15, "volume_Å3_per_atom": 16.29, "magnetic_order": "none", "dimensions_of_bonding": 3, "is_polar": true, "nearest_neighbours_Å": {"Cu–Ge": 2.46, "Sc–Cu": 2.7}, "neighbours": {"Sc": "6 Cu (3 at 2.70 and 3 at 3.14 Å), 6 Ge (3 at 2.79 and 3 at 3.03 Å) and 2 Sc at 3.30 Å", "Cu": "4 Ge (3 at 2.46 and 1 at 2.69 Å) and 6 Sc (3 at 2.70 and 3 at 3.14 Å)", "Ge": "4 Cu (3 at 2.46 and 1 at 2.69 Å) and 6 Sc (3 at 2.79 and 3 at 3.03 Å)"}, "lowest_mixture_of_other_formulas": [{"formula": "Sc3Cu4Ge4", "space_group": "Immm", "share_of_atoms": 0.55, "formation_energy_eV_per_atom": -0.614, "structure_is_from": "the Materials Project"}, {"formula": "Sc3Cu4Ge2", "space_group": "P-62m", "share_of_atoms": 0.3, "formation_energy_eV_per_atom": -0.56, "structure_is_from": "Alexandria"}, {"formula": "Sc5Ge4", "space_group": "Pnma", "share_of_atoms": 0.15, "formation_energy_eV_per_atom": -0.927, "structure_is_from": "the Materials Project"}], "energy_above_that_mixture_meV_per_atom": -63}, "notes_on_the_results": {"notes": ["Another structure of this formula, one from the Materials Project in space group P-62m, lies 2 meV per atom above the crystal, which counts as a tie, and has nearly the same volume.", "The relaxed crystal is itself among the listed phases, one built by analogy with a form of ScAuGe.", "No lower state came from starting with parallel spins.", "It has no gap, as the valence and conduction bands overlap, by at least 0.63 eV."]}, "run_times": {"relaxation_and_ground_state": ["The learned potential PET-MAD, first guess at the structure, which DFT may not use (6 atoms): 13 s on 4 vCPUs (AMD EPYC).", "r²SCAN single point, 5 runs (6 atoms): from 12 s (486 k-points, light settings) to 13 s (486 k-points, spin-polarised, light settings) on 4 vCPUs (AMD EPYC), summing to 64 s.", "r²SCAN relaxation (6 atoms, 486 k-points, 6 steps): 17 s on 4 vCPUs (AMD EPYC).", "r²SCAN single point with band energies, 3 runs (6 atoms, 600 k-points): from 8 s (bands at 21 k-points) to 27 s (bands at 188 k-points) on 4 vCPUs (AMD EPYC), summing to 43 s.", "r²SCAN single point with band energies (6 atoms, 600 k-points, bands at 607 k-points): 11 s on 16 vCPUs (AMD EPYC).", "Together these used 12 vCPU-minutes."]}}